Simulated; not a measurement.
{"formula": "C14H16B2FeO4", "space_group": "C2/m", "property": "orbital make-up of the electronic states", "method": {"name": "r²SCAN+rVV10, with Löwdin's projections of the states", "program": "our DFT code", "known_error": "In our tests on 61 crystals, our DFT code and VASP agreed within 0.05 eV on a centre and 1 point on a share nine times in ten, but another choice of orbitals often changes a share by 10 to 60% of itself, and typically moves a centre by 0.1 eV, or by 0.3 for an early metal's d and 0.7 for a metal's p."}, "notes": ["Our DFT code projects the states on free atoms' orbitals, made orthogonal by Löwdin's method, and our own script averages over energy, so counts and shares are approximate.", "A shell's centre is the mean energy of the middle 80% of its filled states, over all its element's atoms, and its marks are the means around their 10% and 90% points. Its count includes its share of the bonds, so a formally empty shell has one too.", "Energies are from the valence-band top, and states are counted down to −12 eV. A shell may have gaps between its marks, so its centre is a mean and needn't be a level. Weight in a distant band can pull a mark far out, and the centre too.", "The shares of the highest filled and the lowest empty state are means over any states that are degenerate with them. Those within 0.3 eV can differ, since a flatter band nearby can outweigh that state.", "The rest of the states lies in shells that aren't named, such as most elements' outer s, or in no orbital, as between the atoms. Most metals' empty p shells aren't projected on, so their neighbours' counts and shares take in part of that weight.", "The remaining notes are on the crystal's structure and ground state.", "In a crystal of molecules, the gap in r²SCAN+rVV10 was typically 35 to 45% narrower than by G₀W₀ in our tests."], "caution": "Some of these results are doubtful; see the notes after them.", "values": {"filled_shells": {"Fe 3d": {"electrons_per_atom": 6.7, "centre_eV": -0.58, "lower_mark_eV": -3.6, "upper_mark_eV": 0.0}, "H 1s": {"electrons_per_atom": 0.7, "centre_eV": -6.62, "lower_mark_eV": -10.2, "upper_mark_eV": -3.1}, "B 2p": {"electrons_per_atom": 1.3, "centre_eV": -5.78, "lower_mark_eV": -10.2, "upper_mark_eV": -3.8}, "C 2p": {"electrons_per_atom": 2.9, "centre_eV": -5.46, "lower_mark_eV": -9.2, "upper_mark_eV": -2.0}, "O 2p": {"electrons_per_atom": 4.6, "centre_eV": -5.07, "lower_mark_eV": -9.2, "upper_mark_eV": -2.1}}, "shares_within_0.3_eV_of_the_valence_band_top_percent": {"Fe 3d": 81, "C 2p": 17, "O 2p": 1, "the rest": 1}, "shares_within_0.3_eV_of_the_conduction_band_bottom_percent": {"Fe 3d": 51, "C 2p": 30, "B 2p": 9, "O 2p": 4, "H 1s": 2, "the rest": 4}, "shares_of_the_highest_filled_state_percent": {"Fe 3d": 83, "C 2p": 16, "the rest": 1}, "shares_of_the_lowest_empty_state_percent": {"Fe 3d": 51, "C 2p": 30, "B 2p": 8, "O 2p": 3, "H 1s": 2, "the rest": 5}}, "structure": {"cell": {"a": 6.921, "b": 9.763, "c": 9.762, "beta": 104.93}, "sites": [["Fe", "2a", 0, 0, 0], ["H", "8j", 0.0448, 0.3774, 0.361], ["H", "8j", 0.1212, 0.2232, 0.1829], ["H", "8j", 0.1427, 0.3611, 0.9795], ["H", "8j", 0.2344, 0.3777, 0.5233], ["B", "4i", 0.0875, 0, 0.6999], ["C", "4i", 0.0727, 0, 0.2163], ["C", "8j", 0.1536, 0.1181, 0.1629], ["C", "8j", 0.1892, 0.4209, 0.4167], ["C", "8j", 0.2182, 0.4267, 0.9209], ["O", "8j", 0.1644, 0.1175, 0.6581]], "relaxed_in": "r²SCAN+rVV10", "starting_structure": "a measured one from the Crystallography Open Database"}, "ground_state": {"method": "r²SCAN+rVV10", "program": "our DFT code", "energy_above_hull_meV_per_atom": 244, "magnetic_order": "none"}, "notes_on_the_results": {"notes": ["What a shell has below the lowest energy that is counted, as in the 2s bands of N, O and F, is left out, so its count can be short. That limit may run through a band here, so the marks and centres of H 1s and B 2p may depend on it.", "The remaining notes are on the crystal's structure and ground state.", "Its volume ends 6% smaller than in the measured structure from which it began. The calculation leaves out thermal and zero-point expansion."]}, "run_times": {"this_property": ["Our DFT code, r²SCAN+rVV10 single point with density of states (37 atoms, 75 k-points, 600-point k-mesh for the density of states): 32 s on 16 vCPUs (AMD EPYC)."]}}